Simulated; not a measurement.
{"material": "Au(001) on TiN(001) (rock salt structure)", "family": "metal films on conducting carbides and nitrides", "design": {"metal": "Au(001)", "substrate": "TiN(001)"}, "interface": "Au(001) on TiN(001) (rock salt structure)", "metal_structure": "fcc", "model": "A clean film on a clean face, at 0 K. It is strained to a common cell with at least six of its atoms to a layer, and never to a smaller one or a multiple of that, even where the two lattices match, so it usually meets the face at many different sites. The work of adhesion is the work to part them, or twice the metal's surface energy if that is less. The contact angle follows from it by the Young–Dupré equation.", "method": "r²SCAN+rVV10 with PAW at 450 eV, in the DFT code. The learned potential PET-MAD searched for the face's reconstruction and the film's placing, and DFT relaxed the lowest that it found, with the ceramic's lower half held and the film's outer layers rigid. There is no dipole correction. Each material's crystal and surface energy, and an insulator's band edges, were calculated once beforehand, and aren't among this design's timed runs.", "check_against_measurements": {"summary": "The work of adhesion was compared with published wetting, mostly read at second hand (Samsonov 1980, Xiao 1996, Nicholas 1998, Frage 2002, and others). Nearly all is of liquid drops, whose works were divided by 0.78, the median ratio of the liquids' measured tensions to the calculated surface energies. Only six pairs on these crystals were scored, too few for a verdict. Changes between Ag, Cu, Co and Ni on TiN were 0.89 J/m² off, against 1.68 for predicting none. The one change of substrate was 2.7 J/m² off, against a single doubtful angle for Co on ZrN, so the least change is supported only for a change of metal. On TiN and TiC, Ag, Cu, Co and Sn came out 0.5 to 1.2 J/m² too high. Pairs that reacted in the laboratory or were disputed were left out, though some are allowed here, such as Co on TiC. The angle was not scored, and the height is unchecked. Those six are all on the rock salt structure. Two that were found later, Cu on Mo₂C and Ag on Ti₂SnC, were missed by 0.1 and 0.2 J/m². The second was calculated to wet fully, so its value is just twice silver's surface energy. The other structures are unchecked, as are films of Sb, Bi and compounds.", "properties": {"work of adhesion": {"bar": "missed, with an error in a change of 1.30 J/m² where at most 0.45 was allowed, on 4 independent changes where 8 were needed", "least_change_taken_as_resolved": "1.5 J/m²"}}}, "work_of_adhesion_J_per_m2": 1.74, "work_to_part_J_per_m2": 1.74, "work_to_part_before_sides_relax_J_per_m2": 2.2, "work_to_part_by_PET_MAD_J_per_m2": 0.95, "given_back_as_sides_relax_J_per_m2": {"film": 0.02, "ceramic": 0.44}, "contact_angle_degrees": 75, "metal_surface_energy_J_per_m2": 1.39, "ceramic_surface_energy_mean_of_both_faces_J_per_m2": 1.86, "first_layer_above_highest_ceramic_atom_angstrom": 2.63, "first_layer_to_nearest_ceramic_atom": {"Au–Ti": {"least_angstrom": 2.75, "mean_angstrom": 2.9, "film_atoms": 10, "film_atoms_near_the_least": 10, "near_means_within_angstrom": 0.35}, "Au–N": {"least_angstrom": 2.69, "mean_angstrom": 2.99, "film_atoms": 10, "film_atoms_near_the_least": 6, "near_means_within_angstrom": 0.35}}, "in_the_top_angstrom_of_a_cell_of_the_bare_face": "1 N and 1 Ti", "area_angstrom2": 80.3, "film_principal_strains": [-0.0224, -0.0224], "angle_as_laid_between_film_shortest_in_plane_bond_and_face_shortest_repeat_degrees": 18.4, "k_mesh": [3, 3, 1], "structure_relaxed_by_PET_MAD": {"cell_angstrom": [[8.963, 0.0, 0.0], [0.0, 8.963, 0.0], [0.0, 0.0, 26.563]], "elements": ["Ti", "Ti", "Ti", "Ti", "Ti", "Ti", "Ti", "Ti", "Ti", "N", "N", "N", "N", "N", "N", "N", "N", "N", "Ti", "Ti", "Ti", "Ti", "Ti", "Ti", "Ti", "Ti", "Ti", "N", "N", "N", "N", "N", "N", "N", "N", "N", "Ti", "Ti", "Ti", "Ti", "Ti", "Ti", "Ti", "Ti", "Ti", "N", "N", "N", "N", "N", "N", "N", "N", "N", "Ti", "Ti", "Ti", "Ti", "Ti", "Ti", "Ti", "Ti", "Ti", "N", "N", "N", "N", "N", "N", "N", "N", "N", "Au", "Au", "Au", "Au", "Au", "Au", "Au", "Au", "Au", "Au", "Au", "Au", "Au", "Au", "Au", "Au", "Au", "Au", "Au", "Au", "Au", "Au", "Au", "Au", "Au", "Au", "Au", "Au", "Au", "Au", "Au", "Au", "Au", "Au", "Au", "Au", "Au", "Au", "Au", "Au"], "positions_angstrom": [[1.494, 1.493, 5.66], [1.494, 4.481, 5.66], [1.494, 7.469, 5.66], [4.481, 1.493, 5.66], [4.481, 4.481, 5.66], [4.481, 7.469, 5.66], [7.469, 1.493, 5.66], [7.469, 4.481, 5.66], [7.469, 7.469, 5.66], [8.963, 2.987, 5.5], [8.963, 5.975, 5.5], [8.963, 8.963, 5.5], [2.987, 2.987, 5.5], [2.987, 5.975, 5.5], [2.987, 8.963, 5.5], [5.975, 2.987, 5.5], [5.975, 5.975, 5.5], [5.975, 8.963, 5.5], [0.0, 0.0, 7.657], [0.0, 2.988, 7.657], [0.0, 5.975, 7.657], [2.988, 0.0, 7.657], [2.988, 2.988, 7.657], [2.988, 5.975, 7.657], [5.975, 0.0, 7.657], [5.975, 2.988, 7.657], [5.975, 5.975, 7.657], [1.494, 1.494, 7.657], [1.494, 4.481, 7.657], [1.494, 7.469, 7.657], [4.481, 1.494, 7.657], [4.481, 4.481, 7.657], [4.481, 7.469, 7.657], [7.469, 1.494, 7.657], [7.469, 4.481, 7.657], [7.469, 7.469, 7.657], [1.494, 1.498, 9.76], [1.495, 4.48, 9.76], [1.496, 7.469, 9.758], [4.478, 1.497, 9.757], [4.478, 4.479, 9.758], [4.476, 7.47, 9.754], [7.471, 1.5, 9.756], [7.471, 4.479, 9.757], [7.472, 7.47, 9.752], [0.002, 2.989, 9.827], [0.004, 5.976, 9.82], [0.002, 0.002, 9.818], [2.99, 2.986, 9.827], [2.99, 5.974, 9.822], [2.988, -0.0, 9.821], [5.977, 2.987, 9.821], [5.978, 5.974, 9.813], [5.977, 0.0, 9.812], [8.963, 8.952, 11.888], [8.958, 2.985, 11.908], [8.956, 5.973, 11.889], [2.993, 8.963, 11.897], [2.996, 2.986, 11.903], [2.99, 5.983, 11.899], [5.985, 8.962, 11.872], [5.98, 2.986, 11.903], [5.968, 5.978, 11.874], [1.494, 1.494, 11.874], [1.497, 4.484, 11.877], [1.495, 7.471, 11.855], [4.482, 1.488, 11.857], [4.489, 4.483, 11.859], [4.488, 7.465, 11.841], [7.465, 1.493, 11.85], [7.474, 4.487, 11.855], [7.47, 7.474, 11.837], [12.771, 5.209, 14.655], [10.088, 4.241, 14.633], [7.429, 3.328, 14.648], [13.734, 2.515, 14.646], [11.926, 7.878, 14.659], [9.197, 6.919, 14.662], [6.509, 6.053, 14.663], [11.069, 1.581, 14.631], [8.364, 9.597, 14.659], [14.626, 8.756, 14.666], [14.598, 4.264, 16.845], [11.912, 3.373, 16.821], [9.239, 2.463, 16.825], [6.549, 1.574, 16.85], [13.702, 6.958, 16.86], [11.009, 6.053, 16.837], [8.326, 5.142, 16.841], [12.818, 9.657, 16.841], [10.133, 8.742, 16.841], [7.438, 7.84, 16.864], [12.815, 5.158, 19.012], [10.126, 4.262, 19.012], [7.437, 3.366, 19.012], [13.711, 2.47, 19.012], [11.919, 7.847, 19.012], [9.23, 6.951, 19.012], [6.541, 6.055, 19.012], [11.022, 1.573, 19.012], [8.333, 9.64, 19.012], [14.607, 8.744, 19.012], [14.608, 4.262, 21.062], [11.919, 3.366, 21.062], [9.23, 2.47, 21.062], [6.541, 1.573, 21.062], [13.711, 6.951, 21.062], [11.022, 6.055, 21.062], [8.334, 5.158, 21.062], [12.815, 9.64, 21.062], [10.126, 8.744, 21.062], [7.437, 7.847, 21.062]]}, "structure_relaxed_by_DFT": {"cell_angstrom": [[8.963, 0.0, 0.0], [0.0, 8.963, 0.0], [0.0, 0.0, 26.563]], "elements": ["Ti", "Ti", "Ti", "Ti", "Ti", "Ti", "Ti", "Ti", "Ti", "N", "N", "N", "N", "N", "N", "N", "N", "N", "Ti", "Ti", "Ti", "Ti", "Ti", "Ti", "Ti", "Ti", "Ti", "N", "N", "N", "N", "N", "N", "N", "N", "N", "Ti", "Ti", "Ti", "Ti", "Ti", "Ti", "Ti", "Ti", "Ti", "N", "N", "N", "N", "N", "N", "N", "N", "N", "Ti", "Ti", "Ti", "Ti", "Ti", "Ti", "Ti", "Ti", "Ti", "N", "N", "N", "N", "N", "N", "N", "N", "N", "Au", "Au", "Au", "Au", "Au", "Au", "Au", "Au", "Au", "Au", "Au", "Au", "Au", "Au", "Au", "Au", "Au", "Au", "Au", "Au", "Au", "Au", "Au", "Au", "Au", "Au", "Au", "Au", "Au", "Au", "Au", "Au", "Au", "Au", "Au", "Au", "Au", "Au", "Au", "Au"], "positions_angstrom": [[1.494, 1.493, 5.66], [1.494, 4.481, 5.66], [1.494, 7.469, 5.66], [4.481, 1.493, 5.66], [4.481, 4.481, 5.66], [4.481, 7.469, 5.66], [7.469, 1.493, 5.66], [7.469, 4.481, 5.66], [7.469, 7.469, 5.66], [8.963, 2.987, 5.5], [8.963, 5.975, 5.5], [8.963, 8.963, 5.5], [2.987, 2.987, 5.5], [2.987, 5.975, 5.5], [2.987, 8.963, 5.5], [5.975, 2.987, 5.5], [5.975, 5.975, 5.5], [5.975, 8.963, 5.5], [0.0, 0.0, 7.657], [0.0, 2.988, 7.657], [0.0, 5.975, 7.657], [2.988, 0.0, 7.657], [2.988, 2.988, 7.657], [2.988, 5.975, 7.657], [5.975, 0.0, 7.657], [5.975, 2.988, 7.657], [5.975, 5.975, 7.657], [1.494, 1.494, 7.657], [1.494, 4.481, 7.657], [1.494, 7.469, 7.657], [4.481, 1.494, 7.657], [4.481, 4.481, 7.657], [4.481, 7.469, 7.657], [7.469, 1.494, 7.657], [7.469, 4.481, 7.657], [7.469, 7.469, 7.657], [1.497, 1.498, 9.762], [1.494, 4.478, 9.763], [1.496, 7.47, 9.754], [4.48, 1.501, 9.757], [4.477, 4.48, 9.758], [4.476, 7.471, 9.748], [7.473, 1.499, 9.754], [7.47, 4.476, 9.755], [7.472, 7.469, 9.746], [0.002, 2.989, 9.825], [0.002, 5.974, 9.812], [0.002, 0.002, 9.81], [2.988, 2.988, 9.829], [2.987, 5.975, 9.816], [2.987, 0.003, 9.814], [5.976, 2.989, 9.815], [5.976, 5.975, 9.802], [5.976, 0.001, 9.8], [8.963, 8.944, 11.887], [8.953, 2.979, 11.918], [8.945, 5.972, 11.887], [3.0, 8.967, 11.899], [3.002, 2.994, 11.923], [2.986, 5.998, 11.898], [5.987, 8.962, 11.867], [5.983, 2.99, 11.907], [5.964, 5.985, 11.871], [1.487, 1.492, 11.854], [1.498, 4.49, 11.859], [1.493, 7.474, 11.83], [4.483, 1.483, 11.833], [4.494, 4.485, 11.837], [4.49, 7.466, 11.817], [7.459, 1.49, 11.826], [7.471, 4.494, 11.83], [7.466, 7.476, 11.813], [12.764, 5.206, 14.549], [10.086, 4.229, 14.512], [7.432, 3.321, 14.523], [13.729, 2.516, 14.53], [11.93, 7.878, 14.555], [9.2, 6.91, 14.557], [6.502, 6.052, 14.586], [11.077, 1.584, 14.509], [8.374, 9.592, 14.57], [14.633, 8.757, 14.593], [14.601, 4.26, 16.72], [11.912, 3.371, 16.698], [9.237, 2.463, 16.701], [6.545, 1.579, 16.728], [13.701, 6.952, 16.746], [11.008, 6.052, 16.711], [8.329, 5.141, 16.716], [12.816, 9.654, 16.722], [10.136, 8.743, 16.716], [7.442, 7.842, 16.752], [12.815, 5.16, 18.862], [10.126, 4.264, 18.862], [7.437, 3.368, 18.862], [13.711, 2.471, 18.862], [11.918, 7.849, 18.862], [9.23, 6.953, 18.862], [6.541, 6.056, 18.862], [11.022, 1.575, 18.862], [8.333, 9.642, 18.862], [14.607, 8.745, 18.862], [14.607, 4.264, 20.912], [11.918, 3.368, 20.912], [9.23, 2.471, 20.912], [6.541, 1.575, 20.912], [13.711, 6.953, 20.912], [11.022, 6.056, 20.912], [8.333, 5.16, 20.912], [12.815, 9.642, 20.912], [10.126, 8.745, 20.912], [7.437, 7.849, 20.912]]}, "run_times": ["search of a film's placings with PET-MAD (112 atoms): 26 s on 16 vCPUs (AMD EPYC).", "r²SCAN+rVV10 relaxation of a slab, 5 runs (40 to 112 atoms): 44 to 159 s each on 16 vCPUs (AMD EPYC, Intel Xeon)."]}